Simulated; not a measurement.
{"formula": "La2OS2", "space_group": "Pnma", "property": "relaxed structure and formation energy", "method": {"name": "r²SCAN", "program": "dft", "known_error": "On compounds other than oxides and halides in our tests, it missed measured formation enthalpies by 0.06 eV per atom and volumes by 1.6% on average. Its competing phases and elements may have used any of our builds. Put on one zero, their energies agreed within 0.13 meV per atom in nine of ten, but about one magnetic run in fifty ended in another state."}, "notes": ["A learned potential took the relaxation's first steps, and DFT finished it. No distortion of lower symmetry was looked for, except any that an order of spins or orbitals brings, so the crystal may be unstable against one.", "The hull is built from a list of measured and predicted phases of these elements, in the same method. Most of those were relaxed by a learned potential and then loosely by DFT, which in a few left the potential's cell as it was.", "A label such as La1 counts that element's sites, in the structure's order.", "The formation energy is relative to double hcp La, O₂ molecules and orthorhombic S₈.", "The relaxed crystal is itself among the listed phases, one from the Materials Project.", "The gap in r²SCAN is typically 20 to 30% too narrow, by our tests."], "values": {"formation_energy_eV_per_atom": -2.989, "energy_above_hull_meV_per_atom": 8, "cohesive_energy_eV_per_atom": 6.31, "band_gap_eV": 2.54, "gap_is_direct": true, "least_direct_gap_eV": 2.54, "density_g_per_cm3": 5.09, "volume_Å3_per_atom": 23.34, "magnetic_order": "none", "dimensions_of_bonding": 3, "is_polar": false, "nearest_neighbours_Å": {"La–O": 2.37, "La–S": 2.88}, "neighbours": {"La1": "3 O (2 at 2.40 and 1 at 2.44 Å) and 5 S (1 at 3.06, 2 at 3.18 and 2 at 3.20 Å) [1 more S at 3.84 Å]", "La2": "1 O at 2.37 Å, 6 S (5 at 2.88 to 2.90 and 1 at 3.98 Å) and 3 La (1 at 3.86 and 2 at 3.96 Å)", "O": "4 La (1 at 2.37, 2 at 2.40 and 1 at 2.44 Å)", "S1": "5 La (2 at 2.88, 1 at 2.90 and 2 at 3.20 Å)", "S2": "6 La (5 at 2.89 to 3.18 and 1 at 3.98 Å)"}, "shortest_distances_of_other_pairs_Å": {"La–La": 3.82}, "lowest_mixture_of_other_formulas": [{"formula": "La10OS14", "space_group": "I4_1/acd", "share_of_atoms": 0.556, "formation_energy_eV_per_atom": -2.622, "structure_is_from": "the Materials Project"}, {"formula": "La2O2S", "space_group": "P-3m1", "share_of_atoms": 0.444, "formation_energy_eV_per_atom": -3.46, "structure_is_from": "the Materials Project"}], "energy_above_that_mixture_meV_per_atom": 6}, "structure": {"cell": {"a": 15.997, "b": 4.084, "c": 7.143}, "sites": [["La", "4c", 0.039, 0.25, 0.2082], ["La", "4c", 0.1727, 0.25, 0.7582], ["O", "4c", 0.0329, 0.25, 0.8665], ["S", "4c", 0.3261, 0.25, 0.5415], ["S", "4c", 0.3936, 0.25, 0.0137]], "relaxed_in": "r²SCAN", "before_relaxation": {"source": "a calculated one from the Materials Project", "space_group": "Pnma", "cell": {"a": 15.967, "b": 4.081, "c": 7.137}, "sites": [["La", "4c", 0.0387, 0.25, 0.2086], ["La", "4c", 0.173, 0.25, 0.7592], ["O", "4c", 0.0331, 0.25, 0.8666], ["S", "4c", 0.3263, 0.25, 0.5421], ["S", "4c", 0.3934, 0.25, 0.0142]]}}, "notes_on_the_results": {"notes": ["Through its 3 O and 5 S, La1 shares faces with 3 La, edges with 9 La, and corners with 5 La. Through its 1 O and 6 S, La2 shares a face with 1 La, edges with 11 La, and corners with 5 La.", "The crystal lies 8 meV per atom above another structure of this formula, one from the Materials Project in space group P2_1/c. That structure has a formation energy of −2.997 eV per atom and 22.8 Å³ per atom, and is listed with 20 atoms in its primitive cell. On its own mesh of k-points, that structure's gap is 2.8 eV in r²SCAN.", "No moments survive from a start with parallel spins.", "The band gap is direct, at Γ."]}, "run_times": {"relaxation_and_ground_state": ["The learned potential PET-MAD, first guess at the structure, which DFT may not use (20 atoms): 11 s on 4 vCPUs (Intel Xeon).", "r²SCAN single point (20 atoms, 24 k-points, spin-polarised): 33 s on 4 vCPUs (AMD EPYC).", "r²SCAN single point (20 atoms, 100 k-points): 12 s on 16 vCPUs (AMD EPYC).", "r²SCAN relaxation (20 atoms, 24 k-points, 6 steps): 17 s on 16 vCPUs (AMD EPYC).", "r²SCAN single point with band energies (20 atoms, 24 k-points, bands at 44 k-points): 17 s on 16 vCPUs (AMD EPYC).", "r²SCAN single point with band energies (20 atoms, 24 k-points, bands at 4 k-points): 17 s on 4 vCPUs (AMD EPYC).", "Together these used 16 vCPU-minutes."]}}